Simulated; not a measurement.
{"step": "Al(CH3CH(CH2)CH3)3I* → Al(CH3CH(CH2)CH3)3* + I*", "abbreviations": {"CH3CH(CH2)CH3": "isobutyl, C4H9"}, "face": "γ-TiAl(110)", "about": "Part of a network of reactions for the thermal atomic layer deposition of TiAl on itself. The slab was cut from the crystal at rev-vdW-DF2's lattice (a = 2.808, c = 4.064 Å), and is 8.4 Å thick, with its lowest 57% of atoms held and Al outermost. Its indices are those of the usual four-atom cell, whose a is √2 times that one. In rev-vdW-DF2 it had the lowest surface energy, by only 1 to 3%, of 8 endings of 5 low-index faces that aren't polar, each in its smallest cell, at chemical potentials midway between those of the film's equilibria with its two neighbouring solids. In rev-vdW-DF2's tests of this slab with Cl, CO and an adatom, a finer k-mesh than the energies' moved an energy of adsorption by up to 0.02 eV (1.3%), a wider cell (where the site was the same) by 0.02 eV (1.4%), and more held layers by 0.09 eV (6.0%), where the percentages are of those energies' mean size. The film is taken to be this form of the crystal, though it may grow in another, or be amorphous. The clean slab has no moment in rev-vdW-DF2, but r²SCAN+rVV10 has a magnetic state that is 5 meV an atom lower, which isn't used.", "method": "Plane-wave PAW DFT in our DFT code. rev-vdW-DF2 made the structures and vibrations, from starts that learned potentials proposed, and r²SCAN+rVV10, optB88-vdW and RPBE are single points on those structures. optB88-vdW is close kin to rev-vdW-DF2, so their agreement shows little, and RPBE has no dispersion, so it binds large fragments too weakly. A star marks what is adsorbed. Each fragment is alone in its cell on a clean face, where a film that grows is crowded and rough. Energies are electronic, with no zero-point energy unless they say so. The slab is Al64Ti48, with its lowest 64 atoms held, in a cell of 1.83 nm² by 30 Å, with a dipole correction. Its k-mesh is 2×2 shifted for structures and 2×2 shifted for energies, which are extrapolated from a Gaussian smearing of 0.2 eV. Each energy had a search for lower electronic states. rev-vdW-DF2's also tested for a magnet, and the other methods have spin only where it found one. Wavenumbers are with the slab held still, so by the reduced mass the stretch of a bond to one of its atoms is too low, by up to about half where that atom is much the lighter. Reactants and products are each at their lowest found, and apart, from runs that aren't among those timed here. For a metal complex that any cycle doses, a whole silane, H2, O2, O3 and N2O, that is only among the forms in which it lands from the gas. Atoms count as bonded within 1.22 times the sum of their covalent radii plus 0.1 Å, and hollows of different stacking aren't told apart.", "search": "The learned potential PET-MAD began 18 scans and 40 guesses with the bonds half made, and refined the lowest, which it also tried at 24 other places. Another learned potential climbed from 32 copies of the lowest tops. DFT tried 4 of the lowest paths, and a lower one may exist. Moves between sites and conformers are taken to be faster than the step. One calculator jumped between all these structures, which is the likely cause of any warning on its trajectory's energy.", "known_errors": ["Against 15 barriers of small molecules on Ru, Rh, Ir and NiAl, derived from measurements (three are those of functionals that match molecular beams, one of them RPBE), the mean absolute error was 0.41 eV (46% of the mean size) in rev-vdW-DF2, 0.50 (55%) in r²SCAN+rVV10, 0.35 (39%) in optB88-vdW and 0.16 (18%) in RPBE. On average rev-vdW-DF2 put the 7 from the gas 0.56 eV (77%) too low, the 5 splittings on the surface 0.29 eV (31%) too low and the 3 recombinations 0.28 eV (22%) too high. In rev-vdW-DF2, 29 differences between them of over 0.2 eV (0.87 on average) were 58% off, and 86% had the right sign. So rev-vdW-DF2 missed our pass mark (0.2 eV and 25%, with differences under 50% off and 85% right in sign). RPBE met it. Trends between faces are barely tested. No measured case had a halogen, a precursor or a large ligand, or was on Mo or a silicide.", "In all 26 whole reactions that were checked against tabulated enthalpies (of metal halides, carbonyls and RuO₄), all four methods put the way from the gaseous precursor to the film too far uphill, by a mean 1.6 to 1.9 eV a molecule (47% to 57% of the mean size). Their spread doesn't show this error, and how it's shared among the steps is unknown.", "A random 162 steps were searched again on PET-MAD alone, about three times as hard and from another seed. In rev-vdW-DF2 its top was over 0.1 eV lower (about 14% of a typical barrier) in 24, and that much higher in 11. Only 10 of the lower ones were converged saddles that lead to the products, and those were at most 0.5 eV lower.", "As a test of the program alone, VASP made r²SCAN+rVV10 single points on the same structures for 1099 steps of smaller fragments without spin. Its barriers differed from our DFT code's by a mean 0.004 eV (0.6% of their mean size), and by at most 0.03."], "outcome": "The top is a saddle that was converged on DFT's forces, with a negative curvature along its mode. DFT relaxations from its two sides gave the structures before and after it. Those could stop at 0.05 eV/Å, so either may be a shelf and no true minimum.", "top_above_the_reactants_eV": {"rev-vdW-DF2": 0.25, "r²SCAN+rVV10": 0.33, "optB88-vdW": 0.21, "RPBE": 0.29, "range": "0.12 eV, 44% of their mean size (0.12 eV without RPBE)"}, "reaction_energy_eV": {"rev-vdW-DF2": 0.02, "r²SCAN+rVV10": -0.1, "optB88-vdW": 0.14, "RPBE": 0.31, "range": "0.41 eV, 288% of their mean size (0.24 eV without RPBE)", "signs": "differ"}, "rates": {"about": "By transition-state theory, at kT/h over the highest in free energy of the top and the two sides, with no tunnelling, diffusion or count of equivalent paths. Where two fragments meet, a constant is per site, and is to be multiplied by both coverages. The adsorbate's atoms vibrate harmonically on a rigid slab, with imaginary modes and those under 50 cm⁻¹ raised to that, which understates the entropy of what is loosely bound.", "°C": [200, 300, 400], "forward": {"rev-vdW-DF2_zero_point_change_to_the_top_eV": 0.0, "rev-vdW-DF2_prefactor_over_the_top_at_300_°C_per_s": "8.6e+12", "log10_rate_constant_per_s": {"rev-vdW-DF2": [10.2, 10.7, 11.1], "r²SCAN+rVV10": [9.4, 10.0, 10.5], "optB88-vdW": [10.5, 10.9, 11.2], "RPBE": [8.8, 9.5, 10.0], "range": [1.7, 1.4, 1.2], "range_without_RPBE": [1.1, 0.9, 0.7]}}, "backward": {"rev-vdW-DF2_zero_point_change_to_the_top_eV": -0.03, "rev-vdW-DF2_prefactor_over_the_top_at_300_°C_per_s": "3.3e+13", "log10_rate_constant_per_s": {"rev-vdW-DF2": [11.4, 11.8, 12.1], "r²SCAN+rVV10": [9.2, 10.0, 10.6], "optB88-vdW": [13.0, 13.1, 13.1], "RPBE": [13.0, 13.1, 13.1], "range": [3.8, 3.1, 2.5], "range_without_RPBE": [3.8, 3.1, 2.5]}}}, "in_rev-vdW-DF2": {"apart": {"Al(CH3CH(CH2)CH3)3I*": "I to 1 Al", "Al(CH3CH(CH2)CH3)3*": "Al to 2 Al and 1 Ti; C to 1 Al (×2)", "I*": "I to 2 Al"}, "along_the_path": {"before": {"eV_against_the_top_on_the_structures_mesh": -0.12, "parting_Al1–I41_Å": 2.98, "bonded": "I to 1 Al"}, "top": {"eV_against_the_top_on_the_structures_mesh": 0.0, "parting_Al1–I41_Å": 3.92, "bonded": "I to 1 Al"}, "after": {"eV_against_the_top_on_the_structures_mesh": -0.05, "parting_Al1–I41_Å": 4.83, "bonded": "I to 2 Al"}}, "at_the_top": {"bonds_to_the_slab_Å": {"I41–Al(s)": [2.7]}, "own_bonds_Å": {"Al1–C2": 1.98, "C2–C5": 1.54, "C5–C7": 1.53, "C5–C11": 1.53, "Al1–C15": 2.01, "C15–C18": 1.54, "C18–C20": 1.53, "C18–C24": 1.53, "Al1–C28": 1.98, "C28–C31": 1.54, "C31–C33": 1.53, "C31–C37": 1.53}, "bader_charge_e": -0.84, "bader_charges_e": {"Al1": 2.21, "C2": -0.69, "C5": 0.08, "C7": 0.02, "C11": 0.02, "C15": -0.69, "C18": 0.08, "C20": 0.02, "C24": 0.02, "C28": -0.69, "C31": 0.09, "C33": 0.01, "C37": 0.03, "I41": -0.69}, "work_function_eV": {"clean": 4.27, "with_it": 4.28}, "largest_move_of_a_slab_atom_Å": 0.14, "wavenumbers_cm-1": "27i 13 20 24 32 48 50 52 53 62 69 75 82 88 97 107 113 127 172 200 207 235 247 254 263 280 285 309 347 355 368 375 378 401 427 456 532 572 627 638 658 726 784 806 809 890 893 898 932 935 935 939 944 944 964 992 995 1005 1050 1059 1130 1139 1145 1158 1160 1164 1178 1180 1186 1281 1287 1292 1303 1307 1312 1339 1339 1349 1358 1361 1365 1381 1383 1387 1415 1424 1429 1431 1432 1438 1442 1445 1446 1448 1449 1455 2730 2750 2807 2867 2874 2885 2889 2902 2908 2909 2918 2923 2924 2927 2938 2953 2964 2977 2981 2983 2984 2990 2992 2995 2997 2999 3004", "structure_Å": "Al1 0.00 0.00 4.28; C2 0.93 -1.69 4.71; H3 0.48 -2.14 5.62; H4 1.95 -1.39 5.02; C5 1.01 -2.76 3.61; H6 1.09 -2.25 2.61; C7 2.26 -3.63 3.74; H8 2.30 -4.40 2.94; H9 2.26 -4.16 4.70; H10 3.18 -3.03 3.68; C11 -0.24 -3.64 3.58; H12 -0.20 -4.37 2.75; H13 -0.34 -4.20 4.52; H14 -1.16 -3.04 3.45; C15 -1.45 -0.02 2.89; H16 -1.21 0.80 2.18; H17 -1.29 -0.99 2.35; C18 -2.93 0.08 3.32; H19 -3.57 -0.02 2.41; C20 -3.26 1.44 3.93; H21 -4.34 1.52 4.15; H22 -3.00 2.26 3.24; H23 -2.71 1.60 4.87; C24 -3.33 -1.06 4.25; H25 -3.16 -2.05 3.79; H26 -4.40 -1.00 4.51; H27 -2.76 -1.03 5.19; C28 0.35 1.65 5.31; H29 -0.25 1.55 6.24; H30 1.41 1.62 5.66; C31 0.07 3.02 4.67; H32 -0.97 3.02 4.29; C33 0.99 3.29 3.49; H34 0.90 2.50 2.72; H35 2.05 3.30 3.80; H36 0.77 4.26 3.01; C37 0.18 4.16 5.70; H38 -0.05 5.14 5.24; H39 1.20 4.21 6.11; H40 -0.52 4.01 6.54; I41 3.56 0.37 2.67; Al(s) 2.95 1.06 0.14"}}, "notes": ["Whatever has over nine atoms other than H is in a wider cell than the rest. Each energy is taken against its own cell's clean slab."], "run_times": ["a search for a fragment's poses with the learned potential PET-MAD (153 atoms): 2,111 s on 16 vCPUs (Intel Xeon).", "a search for a step's saddles with the learned potential PET-MAD (153 atoms): 4,508 s on 16 vCPUs (AMD EPYC).", "rev-vdW-DF2 search for a saddle and its ends in our DFT code, with the learned potential PET-MAD choosing the steps, 2 runs (153 atoms): 1,482 to 3,792 s each on 16 vCPUs (AMD EPYC, Intel Xeon).", "rev-vdW-DF2 relaxation of a slab in our DFT code (112 atoms): 58 s on 16 vCPUs (AMD EPYC).", "rev-vdW-DF2 single point on a slab in our DFT code, with a search for lower electronic states, 3 runs (112 to 153 atoms): 33 to 612 s each on 16 vCPUs (AMD EPYC).", "r²SCAN+rVV10 single point on a slab in our DFT code, with a search for lower electronic states, 2 runs (112 to 153 atoms): 129 to 250 s each on 16 vCPUs (AMD EPYC, Intel Xeon).", "optB88-vdW single point on a slab in our DFT code, with a search for lower electronic states, 2 runs (112 to 153 atoms): 51 to 95 s each on 16 vCPUs (AMD EPYC, Intel Xeon).", "RPBE single point on a slab in our DFT code, with a search for lower electronic states, 2 runs (112 to 153 atoms): 44 to 94 s each on 16 vCPUs (AMD EPYC, Intel Xeon).", "searches for saddles and their ends with a learned potential, and not DFT (153 atoms): 26 s on one shared H100.", "rev-vdW-DF2 force constants of an adsorbate by finite differences in our DFT code, 7 runs (153 atoms): 867 to 2,495 s each on 16 vCPUs (AMD EPYC, Intel Xeon)."]}